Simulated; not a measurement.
{"formula": "Li9Ge4", "space_group": "Cmcm", "property": "relaxed structure and formation energy", "method": {"name": "r²SCAN", "program": "dft", "known_error": "On alloys and other crystals with few anions or none in our tests, it missed measured formation enthalpies by 0.05 eV per atom and volumes by 1.5% on average. Its competing phases and elements may have used one too. Put on one zero, their energies agreed within 0.13 meV per atom in nine of ten, but about one magnetic run in fifty ended in another state."}, "notes": ["The hull is built from a list of measured and predicted phases of these elements, in the same method. Most of those were relaxed by a learned potential and then loosely by DFT, which in a few left the potential's cell as it was.", "The states at the Fermi level are averaged over about 0.1 eV.", "A label such as Li1 counts that element's sites, in the structure's order.", "The crystal's structure is within 0.1 Å of space group P6_3/mmc.", "The formation energy is relative to bcc Li and diamond Ge.", "A real form can lie above another if it is made at high pressure or temperature. DFT can also misrank two forms, as r²SCAN puts rutile above anatase, and hcp Co above bcc."], "caution": "Some of these results are doubtful; see the notes after them.", "structure": {"cell": {"a": 4.442, "b": 7.685, "c": 23.584}, "sites": [["Li", "4c", 0, 0.1678, 0.25], ["Li", "8f", 0, 0.1674, 0.1312], ["Li", "8f", 0, 0.1671, 0.0164], ["Li", "8f", 0, 0.1662, 0.5937], ["Li", "8f", 0, 0.5011, 0.1751], ["Ge", "8f", 0, 0.1654, 0.6997], ["Ge", "8f", 0, 0.5004, 0.0538]], "relaxed_in": "r²SCAN", "before_relaxation": {"source": "a measured one from the Crystallography Open Database", "space_group": "Cmcm", "cell": {"a": 4.49, "b": 7.87, "c": 24.44}, "sites": [["Li", "4c", 0, 0.18, 0.25], ["Li", "8f", 0, 0.1, 0.14], ["Li", "8f", 0, 0.15, 0.025], ["Li", "8f", 0, 0.182, 0.59], ["Li", "8f", 0, 0.5, 0.184], ["Ge", "8f", 0, 0.166, 0.7], ["Ge", "8f", 0, 0.5, 0.05]]}}, "values": {"formation_energy_eV_per_atom": -0.377, "energy_above_hull_meV_per_atom": 11, "cohesive_energy_eV_per_atom": 2.66, "band_gap_eV": 0.0, "states_at_fermi_level_per_eV_per_atom": 0.19, "unenhanced_sommerfeld_coefficient_mJ_per_K2_per_mol_of_atoms": 0.45, "density_g_per_cm3": 2.91, "volume_Å3_per_atom": 15.48, "magnetic_order": "none", "dimensions_of_bonding": 3, "is_polar": false, "nearest_neighbours_Å": {"Ge–Ge": 2.37, "Li–Ge": 2.5, "Li–Li": 2.6}, "neighbours": {"Li1": "8 Li (2 at 2.80 and 6 at 3.11 Å) and 6 Ge (2 at 2.82 and 4 at 2.83 Å)", "Li2": "8 Li (4 at 2.71, 3 at 2.76 and 1 at 2.80 Å) and 6 Ge (3 at 3.03, 1 at 3.14 and 2 at 3.15 Å)", "Li3": "8 Li (5 at 2.60 to 2.71 and 3 at 3.14 Å) and 6 Ge (3 at 2.71 and 3 at 3.05 Å)", "Li4": "4 Ge (1 at 2.50 and 3 at 2.73 Å) and 10 Li (4 at 2.60 to 2.71 and 6 at 3.14 to 3.20 Å)", "Li5": "4 Ge (3 at 2.63 and 1 at 2.86 Å) and 9 Li (3 at 2.76, 3 at 3.11 and 3 at 3.20 Å)", "Ge1": "1 Ge at 2.37 Å and 10 Li at 2.50 to 3.03 Å", "Ge2": "1 Ge at 2.54 Å and 13 Li at 2.71 to 3.15 Å"}, "lowest_mixture_of_other_formulas": [{"formula": "Li5Ge2", "space_group": "R-3m", "share_of_atoms": 0.897, "formation_energy_eV_per_atom": -0.389, "structure_is_by_analogy": true}, {"formula": "LiGe", "space_group": "I4_1/a", "share_of_atoms": 0.103, "formation_energy_eV_per_atom": -0.302, "structure_is_from": "the Materials Project"}], "energy_above_that_mixture_meV_per_atom": 4}, "measured": ["The calculation began from the structure of COD 7222848 (Zeitschrift für Naturforschung B 25, 653, 1970).", "Measured: density 2.62 g/cm³ (directly measured, not X-ray density).", "Measured: volume 16.61 Å³/atom (diffraction)."], "notes_on_the_results": {"notes": ["DFT reaches this structure both by itself and after a learned potential has taken the relaxation's first steps. No distortion of lower symmetry was looked for, except any that an order of spins or orbitals brings, so the crystal may be unstable against one.", "The crystal's relaxation moved far from the starting structure.", "Its volume ends 7% smaller than in the measured structure from which it began, which is beyond the usual error.", "The crystal lies 11 meV per atom above another structure of this formula, one built by analogy with a form of Li₉Si₄, in space group C2/m. That structure has a formation energy of −0.388 eV per atom and 15.8 Å³ per atom, and is listed with 13 atoms in its primitive cell. On its own mesh of k-points, that structure's gap is zero in r²SCAN.", "No moments survive from a start with parallel spins."]}, "run_times": {"relaxation_and_ground_state": ["The learned potential PET-MAD, first guess at the structure, which DFT may not use (26 atoms): 27 s on 4 vCPUs (Intel Xeon).", "r²SCAN single point, 2 runs (26 atoms, 25 k-points, spin-polarised): 21 to 24 s each on 4 vCPUs (AMD EPYC).", "r²SCAN single point, 2 runs (26 atoms, 96 k-points, light settings): 8 s and 13 s (spin-polarised) on 16 vCPUs (AMD EPYC).", "r²SCAN relaxation, 3 runs (26 atoms): from 13 s (36 k-points, 6 steps) to 28 s (120 k-points, 7 steps) on 16 vCPUs (AMD EPYC), summing to 62 s.", "r²SCAN single point with band energies (26 atoms, 128 k-points, bands at 108 k-points): 20 s on 16 vCPUs (AMD EPYC).", "Together these used 32 vCPU-minutes."]}}